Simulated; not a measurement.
{"formula": "BaAl2", "space_group": "Fd-3m", "property": "plasma frequency and Fermi velocity", "method": {"name": "r²SCAN", "program": "The DFT code and BoltzTraP2 26.3.1", "known_error": "In our tests on 28 metals, its plasma frequencies missed the measured ones by 13% in the median and were mostly too high, most of all in the magnets Fe and FeSn, at 1.7 and 2.6 times the measured."}, "notes": ["BoltzTraP2 interpolated the bands from 56 irreducible k-points. The sums over the Fermi surface are at 300 K, without spin–orbit coupling. The plasma frequency is Drude's, unscreened. All electrons are taken to have one mean free path λ, which isn't calculated. Correlations that make electrons heavier are left out.", "The remaining notes are on the crystal's structure and ground state.", "A real form can lie above another if it is made at high pressure or temperature. DFT can also misrank two forms, as r²SCAN puts rutile above anatase, and hcp Co above bcc."], "caution": "The crystal's structure or ground state is in some doubt; see the notes after the results.", "structure": {"origin_choice": 2, "cell": {"a": 8.505}, "sites": [["Ba", "8a", 0.125, 0.125, 0.125], ["Al", "16d", 0.5, 0.5, 0.5]], "relaxed_in": "r²SCAN", "starting_structure": "a calculated one from the Materials Project"}, "values": {"plasma_frequency_eV": 4.87, "rms_fermi_velocity_1e5_m_per_s": 6.77, "resistivity_times_mean_free_path_1e-16_ohm_m2": 15.0}, "ground_state": {"method": "r²SCAN", "program": "dft", "energy_above_hull_meV_per_atom": 59, "magnetic_order": "none"}, "notes_on_the_results": {"notes": ["The remaining notes are on the crystal's structure and ground state.", "Another structure of this formula, one built by analogy with a form of SrAl₂, in space group P4/nmm, lies 54 meV per atom below the crystal."]}, "run_times": {"this_property": ["r²SCAN single point with band energies, 2 runs (6 atoms, 7×7×7 k-mesh): 7 s (bands at 56 k-points) and 8 s (bands at 29 k-points) on 4 vCPUs (AMD EPYC).", "r²SCAN single point with band energies (6 atoms, 7×7×7 k-mesh, bands at 320 k-points): 9 s on 16 vCPUs (AMD EPYC).", "BoltzTraP2, band interpolation and Boltzmann transport, 2 runs (6 atoms, 4 bands): 12 s (29 irreducible k-points) and 12 s (56 irreducible k-points) on 4 vCPUs (AMD EPYC).", "Together these used 5.0 vCPU-minutes."]}}